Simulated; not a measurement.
{"formula": "K3Cu2MgF9", "space_group": "P4/mmm", "property": "magnetic moments under pressure", "method": {"name": "r²SCAN, from cells of slightly less and more volume with the shape and atoms relaxed, at 0 K", "program": "dft", "known_error": "In our tests of r²SCAN on three strongly magnetic metals, the net moment's fall with pressure was within 12% of the measured one in two of them, but three times too small in YFe₂, and in 29 crystals whose d ln m/d ln V was 1 or more, another meta-GGA found no magnetic order in half, and typically differed by a factor of two in the rest."}, "notes": ["The remaining notes are on the crystal's structure and ground state.", "Without a U, r²SCAN can turn an insulating oxide or halide with moments into a metal.", "r²SCAN can give a metal moments that are too large, or that the real one lacks, and can choose the wrong order."], "caution": "The crystal's structure or ground state is in some doubt; see the notes after the results.", "structure": {"cell": {"a": 3.995, "c": 12.038}, "sites": [["K", "1a", 0, 0, 0], ["K", "2g", 0, 0, 0.3324], ["Cu", "2h", 0.5, 0.5, 0.1667], ["Mg", "1d", 0.5, 0.5, 0.5], ["F", "1c", 0.5, 0.5, 0], ["F", "2e", 0, 0.5, 0.5], ["F", "2h", 0.5, 0.5, 0.3351], ["F", "4i", 0, 0.5, 0.1661]], "relaxed_in": "r²SCAN", "starting_structure": "a calculated one from the Materials Project"}, "values": {"log_moment_slope_with_log_volume": 0.03, "hydrostatic_bulk_modulus_GPa": 84.4}, "ground_state": {"method": "r²SCAN", "program": "dft", "energy_above_hull_meV_per_atom": 18, "magnetic_order": "ferromagnetic", "kind_of_order_is_decided_in_this_method": false}, "notes_on_the_results": {"notes": ["With 2% less and more volume (steps of 0.02 in ln V), and the shape and atoms relaxed, in the same magnetic order, the pressure changes by +1.77 and −1.61 GPa, which is a bulk modulus of 84.4 GPa. Each 1% of volume changes a by 0.33% and c by 0.34%.", "The integral of the spin density's size, which is 0.14 μB per atom, changes by −0.05% when squeezed and by +0.05% when stretched, so d ln m/d ln V is 0.03. The net moment doesn't change.", "The remaining notes are on the crystal's structure and ground state.", "The magnetic order is undecided, since the lowest states are too close to rank with confidence.", "The Cu ions lie on a symmetry axis and, by a rough count from the net moment, may have their d level partly filled, and no run started from a Jahn–Teller distortion that alternates from ion to ion. So r²SCAN could have missed a gap that needs such a distortion, or an order of the orbitals or charges.", "The ground state's Fermi level lies about 1.2 eV below a gap of about 3.0 eV, with 2 holes between them for every 15 atoms."]}, "run_times": {"this_property": ["r²SCAN relaxation in a fixed cell, 5 runs (15 atoms, 486 k-points, spin-polarised): from 12 s (1 step) to 20 s (2 steps) on 16 vCPUs, summing to 78 s."]}}